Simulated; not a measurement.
{"title": "Electromigration barriers: the Si vacancy on RhSi(111)", "crystal": {"formula": "RhSi", "structure": "B20", "space group": "P2_13 (198)", "r²SCAN conventional cell's edges in Å, and its angles": [4.683, 4.683, 4.683, 90.0, 90.0, 90.0]}, "face": "An ideal cut, bare and relaxed, with no search for a reconstruction or segregation. It has Si outermost. Of this plane's 3 ideal cuts it's the lowest in r²SCAN, at the exact composition. Those cuts are all between whole layers. A face with only part of its top layer wasn't among them, and can be lower.", "method": "Plane-wave PAW DFT, in a periodic slab of 90 atoms, 8.8 Å thick, with its lowest layers held, about 15 Å of vacuum and a dipole correction, at the perfect crystal's lattice at 0 K, with no spin–orbit coupling or zero-point energy. The learned potential PET-MAD proposed the starting structures, and gives none of the values. Structures and vibrations are r²SCAN's, without spin, with 0.25 eV of Gaussian smearing and k-points about 0.21 Å⁻¹ apart. Energies are single points on an interpolated mesh that is twice as fine, extrapolated from 0.15 eV of smearing to none, each with a search for lower electronic and magnetic states at 0.32 Å⁻¹. PBEsol and RPBE take those structures, scaled to their own volumes of the crystal. The smooth cutoff's middle is 450 eV in r²SCAN and 360 eV in the others. The vibrations of the saddle of hop 1 were run separately, in 7 minutes on an H100, and aren't among its listed runs.", "lab_check": "This method missed its lab check. The main method differed from 11 measured barriers of a metal's own adatom, on faces of Al, Cu, Ir, Rh and W, by 22% on average (9 too high), and gave no value for 1 more. Our limit for passing is 20%. Vacancies, formation energies and compounds' faces are unchecked.", "our_tests": "In r²SCAN, on pure metals, larger slabs moved 47 defects' easiest barriers on average by 5% of their mean size (0.29 eV at most, and 8 by over 10%), their formation energies by 10% (0.22 eV, and 22), and 39 activation energies by 4% (0.28 eV, and 7). Denser k-points moved barriers and activation energies by under 1% on average, and δD's prefactor by up to twofold. Compounds' faces weren't tested so. A search can miss a lower form or route. ", "about": "As this defect travels it carries 1 Si atom the other way. A migration barrier is the highest saddle of the lowest route found on which the defect advances without end, over the lowest form that has the same atoms, which needn't lie on that route. How much it carries depends on its number too, so the activation energy adds its formation energy, with atoms taken from or given to the bulk. That is an effective energy at 300 °C, with the chemical potentials that the bulk's single defects set at the exact composition. δD is its number per area in equilibrium, with its vibrations' entropy, times its diffusion coefficient and an atom's volume, on a terrace with no steps or thermal expansion. Neither δD nor the activation energy is given where it forms for under 0.15 eV in this slab, since a face with so cheap a defect wouldn't stay as it was cut. Rates are from classical harmonic transition-state theory, with the forms in equilibrium with each other, and are poor for barriers under about 0.15 eV. All methods use r²SCAN's vibrations of all the free atoms, in which any mode under 0.8 THz counts as that, but for a saddle's unstable one. Diffusion is that of a walk on the listed hops. A hop with no prefactor of its own takes that of r²SCAN's limiting one, and a form with no vibrations of its own takes the entropy of r²SCAN's lowest. The walk's count of parallel paths can be threefold off. The temperatures stand for a working chip, an accelerated test and the hottest step in making its wiring, at zero pressure. The current's force isn't calculated here. Lengths are in Å, volumes in Å³, charges in e and moments in μB. Bader charges are rough, and are left out where the program found their basins unstable.", "search": {"about": "The potential tried hops of near atoms of either element into an empty site, and of two in a chain where one alone fell back. The defect had to stay within about 5 Å across, with at most three further misplaced atoms or empty sites, and no deeper than 1.6 Å. That width left out its displaced neighbours. A second search, from another seed, went on from the first. It sought no saddle over 7 eV. r²SCAN screened the likely hops by single points, and refined the lowest routes by climbing-image elastic bands.", "on the potential": {"forms": 14, "elastic bands": 23}, "in r²SCAN": {"single points": 6, "relaxations": 3, "elastic bands": 4}}, "supercell": [[9.9338, 5.7353, 0.0], [-9.9338, 5.7353, 0.0], [0.0, 0.0, 24.0]], "top layers of the clean face, in r²SCAN": {"Si": {"mean Bader charge": 0.69}, "Rh": {"mean Bader charge": -0.99}}, "forms, with energies over each method's lowest": [{"form": 1, "energy, eV": {"r²SCAN": 0.0, "PBEsol": 0.0, "RPBE": 0.0}, "in r²SCAN": {"parts": [{"part": "Si vacancy", "site's depth under the top": 0.0, "neighbours": {"Rh": "1 at 2.42, 1 at 2.47, 1 at 2.55, 1 at 2.61", "Si": "1 at 2.59, 1 at 2.61"}, "neighbours in the perfect cell": {"Rh": "1 at 2.35, 1 at 2.39, 1 at 2.46, 1 at 2.65", "Si": "1 at 2.65, 1 at 2.71"}, "neighbours' mean Bader charges": {"Rh": -0.86, "Si": 0.79}}], "structure": {"elements, in order": "Si21Rh21Si23Rh24", "positions": [[-1.6556, 7.3948, 7.3397], [0.6093, 9.207, 7.3397], [1.0463, 6.3394, 7.3397], [-6.6226, 3.8235, 8.3348], [-4.9669, 5.483, 10.0434], [3.9206, 7.2953, 10.0434], [1.0463, 10.1629, 10.0434], [1.6556, 1.6595, 7.3397], [3.9206, 3.4717, 7.3397], [-5.5763, 6.3394, 7.3397], [6.6226, 3.8235, 8.3348], [8.2782, 5.483, 10.0434], [-2.7019, 7.2953, 10.0434], [4.3576, 4.4276, 10.0434], [4.9669, 7.3948, 7.3397], [-2.7019, 3.4717, 7.3397], [7.6689, 6.3394, 7.3397], [0.0, 3.8235, 8.3348], [1.6556, 5.483, 10.0434], [0.6093, 1.56, 10.0434], [-2.265, 4.4276, 10.0434], [-4.9669, 4.0346, 6.5], [2.6662, 8.0195, 6.5], [-7.6331, 5.1518, 6.5], [-3.3113, 5.7353, 8.1503], [1.6557, 7.8581, 9.2036], [-0.6451, 6.1077, 9.2036], [-1.0106, 8.9754, 9.2036], [-1.6557, 9.7699, 6.5], [-3.9563, 8.0195, 6.5], [5.612, 5.1518, 6.5], [0.0, 0.0, 8.1503], [-4.9669, 7.8581, 9.2036], [-7.2676, 6.1077, 9.2036], [2.3007, 3.2401, 9.2036], [1.6556, 4.0346, 6.5], [-0.645, 2.2842, 6.5], [-1.0106, 5.1518, 6.5], [3.3113, 5.7353, 8.1503], [-1.6556, 2.1228, 9.2036], [5.9775, 6.1077, 9.2036], [-4.3219, 3.2401, 9.2036], [-0.0098, 7.6551, 11.0314], [1.6602, 9.313, 12.7545], [-6.0165, 5.3616, 12.7529], [4.3393, 8.2746, 12.7677], [-3.2814, 5.7735, 13.8359], [0.6253, 9.3693, 15.2414], [1.1098, 6.2056, 15.1942], [3.3122, 1.9146, 10.9976], [5.0082, 3.5662, 12.76], [7.2263, 5.3618, 12.7408], [-2.2725, 8.2423, 12.8845], [-0.0131, 0.0031, 13.8227], [1.5126, 1.6292, 15.2894], [4.0029, 3.6286, 15.3129], [-5.5074, 6.2217, 15.2403], [-3.3136, 1.9126, 11.0007], [-1.6445, 3.5733, 12.7427], [0.6026, 5.3888, 12.7253], [1.0401, 2.5304, 12.7704], [3.3199, 5.7323, 13.8391], [4.7977, 7.3728, 15.2952], [-2.639, 3.566, 15.2335], [7.7611, 6.2353, 15.3101], [-6.6225, 3.824, 10.856], [-1.6579, 5.9363, 11.8797], [-0.6551, 9.9499, 11.8912], [2.3217, 7.0706, 11.8951], [-0.0001, 7.6678, 13.4554], [-4.8515, 4.0077, 14.6132], [2.5906, 7.9437, 14.5868], [-7.6601, 5.2577, 14.589], [6.6203, 3.8179, 10.8535], [-8.296, 5.9246, 11.8946], [2.6464, 4.228, 11.912], [-4.2712, 7.0663, 11.8996], [3.3206, 1.9071, 13.3805], [-1.5857, 9.8206, 14.5876], [-4.0705, 7.9868, 14.5965], [5.6092, 5.2541, 14.5963], [0.0021, 3.8159, 10.8546], [4.9448, 5.9186, 11.9004], [-3.9665, 4.2342, 11.9115], [-0.9812, 1.3279, 11.9068], [-3.3298, 1.9138, 13.397], [1.7817, 3.991, 14.6239], [-0.7085, 2.2047, 14.6066], [-1.0532, 5.173, 14.4944]]}}}, {"form": 2, "energy, eV": {"r²SCAN": 0.4, "PBEsol": 0.52, "RPBE": 0.39}, "in r²SCAN": {"parts": [{"part": "Si vacancy", "site's depth under the top": 0.0}, {"part": "Si vacancy", "site's depth under the top": 0.0}, {"part": "Si adatom", "height over the top": 0.95, "straight beneath": "Rh, 5.4 down", "neighbours": {"Rh": "1 at 2.31, 2 at 2.38"}}], "the parts' distances from each other": [4.56, 2.75, 2.76]}}, {"form": 3, "energy, eV": {"r²SCAN": 0.72, "PBEsol": 0.81, "RPBE": 0.76}, "in r²SCAN": {"parts": [{"part": "Si vacancy", "site's depth under the top": 1.5}]}}], "hops, with energies likewise": [{"hop": 1, "from form": 1, "to form": 3, "moves": ["Si goes 2.2 Å, from Si's site to Si's site"], "saddle, eV": {"r²SCAN": 0.85, "PBEsol": 0.89, "RPBE": 0.84}, "r²SCAN Vineyard prefactor from form 1, THz": 23.0}, {"hop": 2, "from form": 1, "to form": 2, "moves": ["Si goes 2.74 Å, from Si's site to off the sites"], "saddle, eV": {"r²SCAN": 1.04, "PBEsol": 1.15, "RPBE": 0.98}, "r²SCAN Vineyard prefactor from form 1, THz": 6.0}, {"hop": 3, "from form": 1, "to form": 2, "moves": ["Si goes 2.77 Å, from Si's site to off the sites"], "saddle, eV": {"r²SCAN": 1.04, "PBEsol": 1.16, "RPBE": 0.97}, "r²SCAN Vineyard prefactor from form 1, THz": 6.8}], "directions": {"in any direction": {"the hops in one period of r²SCAN's route, each in some orientation and sense": [2, 3, 1, 1], "limiting hop": {"r²SCAN": 2, "PBEsol": 3, "RPBE": 2}, "migration barrier, eV": {"r²SCAN": 1.04, "PBEsol": 1.16, "RPBE": 0.98, "spread": "0.18 eV, or 17% of their mean size"}, "activation energy, with its formation, eV": {"r²SCAN": 1.46, "PBEsol": 1.63, "RPBE": 1.33, "spread": "0.30 eV, or 20% of their mean size"}, "rates": {"r²SCAN unstable mode, i THz": 3.0, "r²SCAN Vineyard prefactor from form 1, in the fixed cell, THz": 6.0, "prefactor in a method with another limiting hop or lowest form, from r²SCAN's vibrations of those, as used, THz": {"PBEsol": 6.8}, "log10 of the passages over one such saddle each way, per second, over the number of defects in the lowest form": {"100 °C": {"r²SCAN": -1.3, "PBEsol": -2.8, "RPBE": -0.4, "spread": 2.4}, "300 °C": {"r²SCAN": 3.6, "PBEsol": 2.6, "RPBE": 4.2, "spread": 1.6}, "400 °C": {"r²SCAN": 5.0, "PBEsol": 4.2, "RPBE": 5.5, "spread": 1.3}}}, "log10 of the defect's own diffusion coefficient at 300 °C, in cm²/s": {"r²SCAN": -11.3, "PBEsol": -12.3, "RPBE": -10.7}, "log10 of δD, in cm³/s": {"100 °C": {"r²SCAN": -30.2, "PBEsol": -32.3, "RPBE": -28.3, "spread": 4.0}, "300 °C": {"r²SCAN": -23.3, "PBEsol": -24.7, "RPBE": -22.1, "spread": 2.6}, "400 °C": {"r²SCAN": -21.4, "PBEsol": -22.6, "RPBE": -20.4, "spread": 2.2}}, "limiting saddle, in r²SCAN": {"moving atoms": [{"element": "Si", "neighbours": {"Rh": "2 at 2.29"}, "Bader charge": 0.77}], "structure": {"elements, in order": "Si21Rh21Si23Rh24", "positions": [[-1.6556, 7.3948, 7.3397], [0.6093, 9.207, 7.3397], [1.0463, 6.3394, 7.3397], [-6.6226, 3.8235, 8.3348], [-4.9669, 5.483, 10.0434], [3.9206, 7.2953, 10.0434], [1.0463, 10.1629, 10.0434], [1.6556, 1.6595, 7.3397], [3.9206, 3.4717, 7.3397], [-5.5763, 6.3394, 7.3397], [6.6226, 3.8235, 8.3348], [8.2782, 5.483, 10.0434], [-2.7019, 7.2953, 10.0434], [4.3576, 4.4276, 10.0434], [4.9669, 7.3948, 7.3397], [-2.7019, 3.4717, 7.3397], [7.6689, 6.3394, 7.3397], [0.0, 3.8235, 8.3348], [1.6556, 5.483, 10.0434], [0.6093, 1.56, 10.0434], [-2.265, 4.4276, 10.0434], [-4.9669, 4.0346, 6.5], [2.6662, 8.0195, 6.5], [-7.6331, 5.1518, 6.5], [-3.3113, 5.7353, 8.1503], [1.6557, 7.8581, 9.2036], [-0.6451, 6.1077, 9.2036], [-1.0106, 8.9754, 9.2036], [-1.6557, 9.7699, 6.5], [-3.9563, 8.0195, 6.5], [5.612, 5.1518, 6.5], [0.0, 0.0, 8.1503], [-4.9669, 7.8581, 9.2036], [-7.2676, 6.1077, 9.2036], [2.3007, 3.2401, 9.2036], [1.6556, 4.0346, 6.5], [-0.645, 2.2842, 6.5], [-1.0106, 5.1518, 6.5], [3.3113, 5.7353, 8.1503], [-1.6556, 2.1228, 9.2036], [5.9775, 6.1077, 9.2036], [-4.3219, 3.2401, 9.2036], [-0.0056, 7.6581, 11.0286], [1.6638, 9.3138, 12.7498], [-6.0161, 5.3564, 12.7431], [4.3391, 8.2668, 12.7639], [-3.2572, 5.7634, 13.8219], [0.6191, 9.3858, 15.2442], [1.0939, 6.2457, 15.1748], [3.3236, 1.9172, 11.0071], [4.9718, 3.5827, 12.8085], [7.2197, 5.3622, 12.7533], [-2.2631, 8.2492, 12.8463], [-0.0064, 0.0194, 13.8285], [1.5472, 1.6703, 15.2369], [4.993, 3.6578, 16.1702], [-5.4818, 6.2543, 15.1641], [-3.3138, 1.9116, 10.9984], [-1.651, 3.5746, 12.7324], [0.6048, 5.3997, 12.7089], [1.0548, 2.5198, 12.7327], [3.3193, 5.6663, 13.8857], [4.7881, 7.3946, 15.2719], [-2.655, 3.5634, 15.2523], [7.793, 6.2495, 15.3006], [-6.624, 3.8201, 10.8531], [-1.6521, 5.9414, 11.8736], [-0.654, 9.9556, 11.8958], [2.3178, 7.0604, 11.9053], [0.001, 7.682, 13.4618], [-4.8494, 4.0182, 14.6103], [2.5944, 7.9453, 14.5783], [-7.6633, 5.2602, 14.5864], [6.6144, 3.8225, 10.8655], [-8.2889, 5.9274, 11.8916], [2.6668, 4.2124, 11.9041], [-4.2764, 7.0606, 11.8945], [3.3282, 1.8967, 13.4016], [-1.599, 9.8169, 14.5851], [-4.0329, 8.0228, 14.5676], [5.6291, 5.2673, 14.6791], [0.0019, 3.8198, 10.853], [4.9376, 5.9179, 11.9225], [-3.964, 4.2281, 11.9082], [-0.9783, 1.3296, 11.9019], [-3.3251, 1.9136, 13.3923], [1.6519, 4.0417, 14.5215], [-0.7151, 2.2411, 14.6052], [-1.0502, 5.1553, 14.5044]]}}}}, "for reference, copper's vacancy on (111), calculated alike": {"migration barrier, eV": {"r²SCAN": 0.74, "PBEsol": 0.75, "RPBE": 0.63}, "activation energy, with its formation, eV": {"r²SCAN": 1.61, "PBEsol": 1.68, "RPBE": 1.35}}, "doubts": ["Some of these results are doubtful; see the notes after them."], "notes_on_the_results": {"doubts": ["In r²SCAN the Rh adatom on (111) forms for under 0.15 eV, so in equilibrium this face wouldn't stay as it was cut."]}, "run_times": ["r²SCAN relaxation of the crystal, and its stresses in each functional, in the DFT code (8 atoms): 77 s on 16 vCPUs (AMD EPYC).", "r²SCAN relaxation of the clean face in the DFT code (30 atoms): 27 s on 16 vCPUs (AMD EPYC).", "r²SCAN relaxation, 4 runs (89 to 90 atoms): 9 to 19 s each on one H100.", "r²SCAN single point, with a search for lower electronic states, in the DFT code, 7 runs (89 to 90 atoms): 32 to 47 s each on one H100.", "PBEsol single point, with a search for lower electronic states, in the DFT code (90 atoms): 123 s on 16 vCPUs (AMD EPYC).", "RPBE single point, with a search for lower electronic states, in the DFT code (90 atoms): 145 s on 16 vCPUs (Intel Xeon).", "r²SCAN vibrations in the DFT code (90 atoms): 1,757 s on 16 vCPUs (Intel Xeon).", "search for forms and paths on a learned potential, 2 runs (89 atoms): 417 to 604 s each on 16 vCPUs (AMD EPYC).", "r²SCAN single points on proposed structures in the DFT code (89 atoms): 170 s on 16 vCPUs (AMD EPYC).", "r²SCAN climbing-image elastic band in the DFT code, 2 runs (89 atoms): 23 to 41 s each on one H100.", "r²SCAN climbing-image elastic band in the DFT code, 2 runs (89 atoms): 793 to 1,572 s each on 16 vCPUs (Intel Xeon).", "PBEsol single point, with a search for lower electronic states, in the DFT code, 6 runs (89 atoms): 14 to 19 s each on one H100.", "RPBE single point, with a search for lower electronic states, in the DFT code, 6 runs (89 atoms): 15 to 32 s each on one H100.", "r²SCAN vibrations, for some of the atoms, in the DFT code, 9 runs (89 atoms): 135 to 158 s each on one H100."]}